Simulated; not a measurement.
{"formula": "CuCo5S8", "space_group": "F-43m", "property": "orbital make-up of the electronic states", "method": {"name": "r²SCAN, with Löwdin's projections of the states", "program": "our DFT code", "known_error": "In our tests on 61 crystals, our DFT code and VASP agreed within 0.05 eV on a centre and 1 point on a share nine times in ten, but another choice of orbitals often changes a share by 10 to 60% of itself, and typically moves a centre by 0.1 eV, or by 0.3 for an early metal's d and 0.7 for a metal's p."}, "notes": ["Our DFT code projects the states on free atoms' orbitals, made orthogonal by Löwdin's method, and our own script averages over energy, so counts and shares are approximate.", "A shell's centre is the mean energy of the middle 80% of its filled states, over all its element's atoms, and its marks are the means around their 10% and 90% points. Its count includes its share of the bonds, so a formally empty shell has one too.", "Energies are from the Fermi level, and states are counted down to −12 eV, or −17 for S 3p. A shell may have gaps between its marks, so its centre is a mean and needn't be a level. Weight in a distant band can pull a mark far out, and the centre too.", "Densities of states are of both spins, and are converged to about 5%, except beside narrow peaks and in dips. Those at the Fermi level are averaged over about 0.1 eV, so beside a steep edge they take in its tail.", "The rest of the states lies in shells that aren't named, such as most elements' outer s, or in no orbital, as between the atoms. Most metals' empty p shells aren't projected on, so their neighbours' counts and shares take in part of that weight.", "The remaining notes are on the crystal's structure and ground state.", "Without a U, r²SCAN can turn an insulating sulfide or selenide with moments into a metal, as r²SCAN did GaV₄S₈ in our tests, though most such metals had no gap in HSE06 either.", "r²SCAN can give a metal moments that are too large, or that the real one lacks, and can choose the wrong order."], "caution": "The crystal's structure or ground state is in some doubt; see the notes after the results.", "values": {"filled_shells": {"Cu 3d": {"electrons_per_atom": 9.6, "centre_eV": -2.64, "lower_mark_eV": -4.4, "upper_mark_eV": -1.3}, "Co 3d": {"electrons_per_atom": 7.6, "centre_eV": -2.01, "lower_mark_eV": -4.6, "upper_mark_eV": -0.7}, "S 3p": {"electrons_per_atom": 4.6, "centre_eV": -4.08, "lower_mark_eV": -6.4, "upper_mark_eV": -1.2}}, "states_at_the_fermi_level_per_eV_per_atom": 0.3, "mean_states_per_eV_per_atom_in_ranges_from_the_fermi_level": {"−1.5 to 0 eV": 1.17, "−0.3 to 0 eV": 0.47, "0 to 0.3 eV": 0.21, "0 to 1.5 eV": 0.3}, "shares_at_the_fermi_level_percent": {"S 3p": 52, "Co 3d": 39, "Cu 3d": 6, "the rest": 3}, "states_at_the_fermi_level_per_eV_per_atom_of_its_element": {"Cu 3d": 0.25, "Co 3d": 0.33, "S 3p": 0.27}}, "structure": {"cell": {"a": 9.431}, "sites": [["Cu", "4a", 0, 0, 0], ["Co", "4c", 0.25, 0.25, 0.25], ["Co", "16e", 0.6259, 0.6259, 0.6259], ["S", "16e", 0.3861, 0.3861, 0.3861], ["S", "16e", 0.8625, 0.8625, 0.8625]], "relaxed_in": "r²SCAN", "starting_structure": "a calculated one from the Materials Project"}, "ground_state": {"method": "r²SCAN", "program": "our DFT code", "energy_above_hull_meV_per_atom": 0, "magnetic_order": "ferromagnetic"}, "notes_on_the_results": {"notes": ["Within 1.5 eV of the Fermi level the density of states, per eV and atom and averaged over about 0.1 eV, is highest (2.62) at −1.20 eV. It stays above half of that from −1.38 to −0.98 eV. Within 1.5 eV of the Fermi level it is lowest (0.10) at +0.40 eV.", "The remaining notes are on the crystal's structure and ground state.", "The Co ions lie on a symmetry axis and, by a rough count from the net moment, may have their d level partly filled. Uniform strains that split it led to no clearly lower state, but no run started from a Jahn–Teller distortion that alternates from ion to ion. So r²SCAN could have missed a gap that needs such a distortion, or an order of the orbitals or charges."]}, "run_times": {"this_property": ["Our DFT code, r²SCAN single point with density of states (14 atoms, 7×7×7 k-mesh, 12×12×12 k-mesh for the density of states, spin-polarised): 43 s on 16 vCPUs (AMD EPYC)."]}}